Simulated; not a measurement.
{"formula": "KTlTcBr6", "space_group": "P-31c", "property": "refractive index and optical absorption", "method": {"name": "r²SCAN+rVV10 by independent particles, moved to HSE06's gap, without excitons, local fields, phonons or spin–orbit coupling", "program": "dft", "known_error": "We have no test on magnets, and in our tests on 54 other crystals with direct gaps over 1.2 eV, it missed the refractive index measured below the gap by 3% on average."}, "notes": ["In a magnet one shift for all transitions is crude, and those within an ion's own shell, which colour many such crystals, are missing. With Tl, spin–orbit coupling could lower the edge by anything from almost nothing to about 1.2 eV, and no value from this spectrum is corrected for that. If p, d or f levels of Tl form a band edge, spin–orbit coupling mixes them, which can brighten a weak or forbidden transition, though not one that parity forbids.", "Spin–orbit coupling, which is left out, may change the gap and this spectrum.", "The onsets share the error of HSE06's gap. In our one test on a magnet of a 4d or 5d metal HSE06's gap was about 2 eV wider than the measured one, and in 44 magnetic insulators of 3d metals it missed by 0.7 eV on average.", "The remaining notes are on the crystal's structure and ground state.", "Without a U, the gap in r²SCAN+rVV10 of a compound with moments on an open d shell can be several times too narrow.", "r²SCAN+rVV10 can choose the wrong magnetic order, or give one to a crystal that really has none."], "structure": {"cell": {"a": 7.76, "c": 11.879}, "sites": [["K", "2c", "1/3", "2/3", 0.25], ["Tl", "2b", 0, 0, 0], ["Tc", "2d", "2/3", "1/3", 0.25], ["Br", "12i", 0.0692, 0.4019, 0.6266]], "relaxed_in": "r²SCAN+rVV10", "starting_structure": "a calculated one from the Alexandria database"}, "values": {"refractive_index_at_long_wavelengths": 2.13, "electronic_permittivity": 4.53, "refractive_index_at_589_nm": 2.39, "refractive_index_at_589_nm_by_polarisation": {"across c": 2.37, "along c": 2.42}, "birefringence_at_long_wavelengths": 0.003, "birefringence_at_589_nm": 0.043, "abbe_number": null, "onset_of_direct_absorption_at_1_per_μm_eV": 2.41, "onset_above_band_gap_eV": 0.2, "onset_of_direct_absorption_at_10_per_μm_eV": 2.52, "direct_absorption_at_589_nm_per_μm": 0, "efficiency_of_an_ideal_solar_cell_0.5_μm_thick_by_direct_absorption_percent": 13.5}, "ground_state": {"method": "r²SCAN+rVV10", "program": "dft", "energy_above_hull_meV_per_atom": 90, "magnetic_order": "antiferromagnetic"}, "notes_on_the_results": {"notes": ["Every transition is moved up by 0.69 eV, which makes the least direct gap 2.28 eV, as in HSE06. The band gap in HSE06 is 2.21 eV, and without phonons nothing is absorbed between the two.", "The transition across r²SCAN+rVV10's least direct gap, at Γ, is forbidden or nearly so: its Kane energy 2|p|²/m is under 0.01 eV. The first transition at that point whose mean Kane energy is 1 eV or more lies 1.11 eV higher.", "The polarisations' onsets lie close together: their spread, from where one reaches 1 per μm to where all do, is 0.04 eV.", "Up to 9 eV, the mean ε₂, smoothed by 0.1 eV, has peaks of 3.6 at 2.8 eV, 4.0 at 3.5 eV, 4.2 at 4.1 eV and 5.8 at 6.5 eV.", "The mean index rises by 0.4037 from 656 to 486 nm, for an Abbe number of 3.4, which doesn't count, since the crystal absorbs at or near those wavelengths.", "Sunlight (AM1.5G) offers 10.5 mA/cm² above the band gap of 2.21 eV, of which a film 500 nm thick on a mirror, with no reflection at its front, absorbs 7.7 by direct transitions. With only the radiative loss of a perfect absorber with that gap, a film's efficiency would be 13.5%."]}, "run_times": {"this_property": ["HSE06 single point with band energies (18 atoms, 18 k-points, bands at 5 k-points, spin-polarised): 3.8 min on 16 vCPUs (Intel Xeon).", "r²SCAN+rVV10 single point with independent-particle optics (18 atoms, 81 k-points, 195 bands, k·p interpolation between the k-points, spin-polarised): 2.1 min on 16 vCPUs (Intel Xeon).", "r²SCAN+rVV10 single point with independent-particle optics (18 atoms, 81 k-points, 1 k-point for the optics, 47 empty bands, spin-polarised): 64 s on 16 vCPUs (Intel Xeon).", "Together these used 1.8 vCPU-hours."]}}